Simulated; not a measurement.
{"title": "Ligand swap with a co-reactant, on α-cristobalite SiO₂(101) with 4.9 single silanols per nm²: first WF₆ binds at O–H and loses F as HF; and in this step ZnEt₂ swaps Et for the grafted group's F", "sort": "ligand swap with a co-reactant", "process": "Steps of this sort occur in a co-reactant's half-cycle of atomic layer deposition. These molecules and this surface are one of many combinations that were calculated for comparison, and need not be a working process.", "equation": "O–WF₅* + ZnEt₂ → O–WEtF₄* + ZnEtF", "notation": "A star marks what is bound to the surface. The atoms before a grafted atom count the surface's hydrogens that its ligands have taken, and it may be bonded to more. Et is ethyl.", "surface": "α-cristobalite SiO₂(101) with 4.9 single silanols per nm², carrying the product of O–H* + WF₆ → O–WF₅* + HF. Its W atom is bonded to one O of the face's own", "molecules": ["WF₆, tungsten hexafluoride", "ZnEt₂, diethylzinc (DEZ)"], "series": [{"series": "on α-cristobalite SiO₂(101) with 4.9 single silanols per nm²: first MF₆ binds at O–H and loses F as HF; and in this step ZnEt₂ swaps Et for the grafted group's F", "what_changes": "the central atom M", "here": "W"}, {"series": "on α-cristobalite SiO₂(101) with 4.9 single silanols per nm²: first WF₆ binds at O–H and loses F as HF; and in this step a molecule swaps Et for the grafted group's F", "what_changes": "the molecule", "here": "ZnEt₂"}], "method": {"slab": "The slab was cut from the bulk crystal, with two sheets of tetrahedra. Its lowest layers are held at the bulk's places, and their cut bonds are capped with H. Its top was annealed with the learned potential PET-MAD-S 1.6, and r²SCAN+rVV10 then chose among several forms. The cell has r²SCAN+rVV10's own lattice constants. For this record DFT relaxed all but the 40 held atoms of the slab's 117 (WSi₃₂H₁₅O₆₄F₅), in a periodic cell of 12.86 by 12.86 Å at 99° (1.63 nm²) that is 25 Å high.", "dft": "Plane-wave PAW DFT in our DFT code, with a cutoff of 570 eV (around which the plane waves fade out), the Γ point alone, Gaussian smearing of 0.01 eV and a dipole correction. Each gas is one molecule in a box, at the same cutoff. Structures were converged on r²SCAN+rVV10's own forces, to 0.03 eV/Å unless a doubt says otherwise, by our optimiser, in which a learned potential only chooses the next point. Each energy is then a single point with a search for lower electronic states, magnetic ones included. The values in HSE06-D3(BJ), rev-vdW-DF2 and RPBE are such single points on r²SCAN+rVV10's structures, and not those methods' own minima or saddles. RPBE has no dispersion term, so can put a state that dispersion binds, as it does a large adsorbed molecule, far too high.", "search": "Paths were searched with the potential PET-MAD (PET-MAD-S 1.6, learned from r²SCAN without spin), with D3(BJ) added. From 4 choices of reacting atoms it relaxed 224 poses with the bonds half made, tried to climb from 32 of them to saddles, and drove the bonds from 20 other starts, and found 15 paths, repeats included. A second learned potential made 184 further searches for saddles and relaxed 200 poses of the adsorbed gas. The path that is given began as the second potential's proposal. 6 of the lowest paths were then tried in DFT. The record gives one that runs downhill from the gas if there is one, and otherwise the lowest, preferring those without side reactions. Each saddle has a negative curvature in DFT, and was followed down on both sides. A lower path, or another reaction altogether, may exist. Any barrier between the gas and the path's start wasn't searched for in DFT.", "clusters": "A value “on a cluster” is the slab's in HSE06-D3(BJ), plus the named method's less HSE06-D3(BJ)'s on C4H19F5O3Si2WZn, which is cut from each structure around the reacting atoms, with H on its 7 cut bonds. A gas is its own cluster. Those runs are our DFT code's, all-electron and scalar-relativistic, with the functionals in x2c-TZVPPall with added diffuse functions, and with no counterpoise correction. Whatever the cluster leaves out, such as most of a molecule's binding by dispersion, stays the hybrid's. As a test of the cut, the change from r²SCAN+rVV10 to HSE06-D3(BJ) in the barrier differs by 0.02 eV between cluster and slab, or 5% of that value.", "zero_point_terms": "They are harmonic, from the vibrations of 18 atoms at and around the reacting bonds, with all the others held. Each is for r²SCAN+rVV10's own states, and needn't suit a method whose value is between others. None is given for a value whose free molecule isn't wholly among those atoms.", "warnings": "The optimiser's points go through the program's interface for dynamics, which can warn of a trajectory's energy whenever the search jumps to an unrelated structure. A real change of electronic state at a given structure shows against its single point, and is then listed as a doubt."}, "known_errors": ["This sort of step hasn't been checked against measurements. Where 17 of our saddles' energies from the gas were set against experiments, mostly for small molecules on silicon and metals, r²SCAN+rVV10 was off by 0.38 eV on average (70% of their mean size), and too low in 16. On the same structures the error was 0.30 eV (55%) in rev-vdW-DF2, 0.28 eV (51%) in RPBE.", "In 97 random steps of this kind, searched with one potential, a second search with twice the tries found a path more than 0.1 eV lower, or one with no barrier, in 16, where barriers averaged 0.9 eV. Three slower ones hadn't ended, and neither search can find a mechanism that wasn't among its routes.", "On our structures, mostly of non-metals, VASP's single points repeated 133 of r²SCAN+rVV10's barriers to 0.008 eV on average (1% of their mean size), and 159 reaction energies to 0.012 eV (1%). A finer k-mesh moved such values by under 0.01 eV on average (under 1%), and by 0.17 eV at most.", "Energies are electronic ones, extrapolated to no smearing, with no zero-point, thermal or entropy terms and no spin–orbit coupling. They hold for this slab and coverage, and the slab's size wasn't varied for this case."], "doubts": ["Some of these results are doubtful; see the notes after them."], "reacting_bonds": {"site_and_mechanism": "through a ring of four atoms", "bonds_to_form": ["W112–C120", "Zn118–F116"], "bonds_to_break": ["C120–Zn118"], "bonds_free_to_break_or_stay": ["W112–F116"]}, "outcome": "One saddle was found on the path. The path's largest rise is from the path's end to the products apart.", "values": [{"quantity": "barrier", "definition": "The energy of the saddle less that of the adsorbed complex. The path itself starts 0.48 eV above the latter, and no barrier between those two was calculated.", "eV": {"r²SCAN+rVV10": 0.5, "HSE06-D3(BJ)": 0.68, "rev-vdW-DF2": 0.63, "RPBE": 0.96, "ωB97M-V on a cluster": 0.66}, "agreement": "The slab's 3 methods with dispersion span 0.18 eV, or 36% of r²SCAN+rVV10's value.", "zero_point_term_to_add_eV": {"r²SCAN+rVV10": 0.0}}, {"quantity": "saddle's energy from the gas", "definition": "The energy of the saddle less that of the reactants apart. It's negative where the saddle lies below the gas's level.", "eV": {"r²SCAN+rVV10": -0.25, "HSE06-D3(BJ)": -0.09, "rev-vdW-DF2": 0.07, "RPBE": 1.39, "ωB97M-V on a cluster": -0.08}, "agreement": "The slab's 3 methods with dispersion disagree on the sign, and span 0.32 eV, or 128% of r²SCAN+rVV10's value. RPBE, without dispersion, has the opposite sign to r²SCAN+rVV10."}, {"quantity": "reverse barrier", "definition": "The energy of the saddle less that of the path's end.", "eV": {"r²SCAN+rVV10": 1.04, "HSE06-D3(BJ)": 1.09, "rev-vdW-DF2": 0.85, "RPBE": 0.74, "ωB97M-V on a cluster": 1.27}, "agreement": "The slab's 3 methods with dispersion span 0.24 eV, or 23% of r²SCAN+rVV10's value.", "zero_point_term_to_add_eV": {"r²SCAN+rVV10": -0.04}}, {"quantity": "largest rise", "definition": "Each method's own largest rise from one state to a later one, between the reactants and the products, among the states that it calculated. In r²SCAN+rVV10 it's from the path's end to the products apart.", "eV": {"r²SCAN+rVV10": 1.73, "HSE06-D3(BJ)": 1.54, "rev-vdW-DF2": 1.23, "RPBE": 1.39, "ωB97M-V on a cluster": 1.7}, "agreement": "The slab's 3 methods with dispersion span 0.50 eV, or 29% of r²SCAN+rVV10's value."}, {"quantity": "adsorption energy", "definition": "The energy of the adsorbed complex less that of the reactants apart. It's negative where the gas binds, before it reacts. Only places near the reacting sites were searched.", "eV": {"r²SCAN+rVV10": -0.75, "HSE06-D3(BJ)": -0.77, "rev-vdW-DF2": -0.56, "RPBE": 0.43, "ωB97M-V on a cluster": -0.74}, "agreement": "The slab's 3 methods with dispersion agree on the sign, and span 0.21 eV, or 28% of r²SCAN+rVV10's value. RPBE, without dispersion, has the opposite sign to r²SCAN+rVV10."}, {"quantity": "reaction energy", "definition": "The energy of the products apart less that of the reactants apart. It's negative where the step releases energy. The surface after was relaxed from this path's end, and may not be in its lowest form.", "eV": {"r²SCAN+rVV10": 0.44, "HSE06-D3(BJ)": 0.36, "rev-vdW-DF2": 0.45, "RPBE": 0.7, "ωB97M-V on a cluster": 0.35}, "agreement": "The slab's 3 methods with dispersion agree on the sign, and span 0.09 eV, or 20% of r²SCAN+rVV10's value. RPBE, without dispersion, has the same sign as r²SCAN+rVV10."}, {"quantity": "reaction energy to the lowest product found", "definition": "The same equation's energy, to the lowest product of a separate search over sites and conformers, which a learned potential proposed and DFT relaxed. No path to that product was calculated. This case's series take this value. Its route or site, before it relaxed: through a ring of four atoms. In it W112 is bonded to O105, F116, F113, F117, F115 and C120; C120 is bonded to H124, H125, C119 and W112.", "eV": {"r²SCAN+rVV10": 0.33, "HSE06-D3(BJ)": 0.25, "rev-vdW-DF2": 0.32, "RPBE": 0.71}, "agreement": "The slab's 3 methods with dispersion agree on the sign, and span 0.08 eV, or 24% of r²SCAN+rVV10's value. RPBE, without dispersion, has the same sign as r²SCAN+rVV10."}, {"quantity": "reaction energy before anything leaves", "definition": "The energy of the path's end less that of the reactants apart.", "eV": {"r²SCAN+rVV10": -1.29, "HSE06-D3(BJ)": -1.18, "rev-vdW-DF2": -0.78, "RPBE": 0.64, "ωB97M-V on a cluster": -1.35}, "agreement": "The slab's 3 methods with dispersion agree on the sign, and span 0.51 eV, or 40% of r²SCAN+rVV10's value. RPBE, without dispersion, has the opposite sign to r²SCAN+rVV10."}, {"quantity": "desorption energy of what leaves", "definition": "The energy of the products apart less that of the path's end. It includes the surface's relaxation afterwards, and no barrier to it was searched for.", "eV": {"r²SCAN+rVV10": 1.73, "HSE06-D3(BJ)": 1.54, "rev-vdW-DF2": 1.23, "RPBE": 0.05, "ωB97M-V on a cluster": 1.7}, "agreement": "The slab's 3 methods with dispersion agree on the sign, and span 0.50 eV, or 29% of r²SCAN+rVV10's value. RPBE, without dispersion, has the same sign as r²SCAN+rVV10."}], "rate_constants": {"about": "log₁₀ of rates in s⁻¹ over one saddle at one site, by harmonic transition-state theory. Each takes its method's energies, and r²SCAN+rVV10's quantum vibrations of the atoms that the zero-point terms cover, with those under 50 cm⁻¹ raised to that. The spread is that of the methods with dispersion. It isn't the whole error, since tunnelling, other paths, anharmonic motion and the other atoms' entropy are left out. None is given where a barrier is too low for the theory, or from a molecule that the method binds by under 3kT. They haven't been checked against measurements, and aren't rates of growth or etching.", "tables": [{"of": "From the adsorbed complex over the saddle. The molecule can desorb instead, so this doesn't rank gases by how readily they react. The products lie above this saddle, so the whole step can be far slower.", "rates": [{"celsius": 100, "log10_per_second": {"r²SCAN+rVV10": 4.9, "HSE06-D3(BJ)": 2.4, "rev-vdW-DF2": 3.1, "RPBE": null, "ωB97M-V on a cluster": 2.8}, "spread_in_decades": 2.5}, {"celsius": 200, "log10_per_second": {"r²SCAN+rVV10": 6.3, "HSE06-D3(BJ)": 4.4, "rev-vdW-DF2": 4.9, "RPBE": null, "ωB97M-V on a cluster": 4.6}, "spread_in_decades": 1.9}, {"celsius": 300, "log10_per_second": {"r²SCAN+rVV10": 7.2, "HSE06-D3(BJ)": 5.6, "rev-vdW-DF2": 6.0, "RPBE": null, "ωB97M-V on a cluster": 5.8}, "spread_in_decades": 1.6}, {"celsius": 400, "log10_per_second": {"r²SCAN+rVV10": 7.9, "HSE06-D3(BJ)": 6.5, "rev-vdW-DF2": 6.9, "RPBE": null, "ωB97M-V on a cluster": 6.7}, "spread_in_decades": 1.4}]}, {"of": "Backwards from the path's end over the saddle. The molecule can desorb instead, so this doesn't rank gases by how readily they react.", "rates": [{"celsius": 100, "log10_per_second": {"r²SCAN+rVV10": -0.3, "HSE06-D3(BJ)": -1.0, "rev-vdW-DF2": 2.3, "RPBE": null, "ωB97M-V on a cluster": -3.4}, "spread_in_decades": 5.7}, {"celsius": 200, "log10_per_second": {"r²SCAN+rVV10": 2.6, "HSE06-D3(BJ)": 2.1, "rev-vdW-DF2": 4.6, "RPBE": null, "ωB97M-V on a cluster": 0.2}, "spread_in_decades": 4.4}, {"celsius": 300, "log10_per_second": {"r²SCAN+rVV10": 4.5, "HSE06-D3(BJ)": 4.1, "rev-vdW-DF2": 6.2, "RPBE": null, "ωB97M-V on a cluster": 2.5}, "spread_in_decades": 3.7}, {"celsius": 400, "log10_per_second": {"r²SCAN+rVV10": 5.9, "HSE06-D3(BJ)": 5.5, "rev-vdW-DF2": 7.3, "RPBE": null, "ωB97M-V on a cluster": 4.2}, "spread_in_decades": 3.1}]}]}, "notes": ["Where two minima follow each other on the path, the saddle between them wasn't located. They can differ in conformation or in bonding.", "HSE06-D3(BJ)'s values, and those on a cluster that build on them, are less sure, since the program warned of the surface after the step (dispersion reference change)."], "states": {"about": "All of these are r²SCAN+rVV10's, unless a key names another method. An atom's number is its place in the cell, and a bonded neighbour is any atom within about 1.3 times the sum of the covalent radii, which at a saddle can be a mere contact. Energies count from the surface before the step, with any arriving gas far away. An imaginary wavenumber is from DFT's curvature along a direction that the optimiser's model gave, so its size is a lower limit. Stiff vibrations are the harmonic ones above 1300 cm⁻¹, of the atoms around the reacting bonds alone. A slab's gap and edges are those of the whole thin slab at its k-points, surface states and underside included, so they aren't the material's own. Where a molecule has no bound empty level, its LUMO is a state of its box. The dipole is the whole cell's, and is positive where its positive end is on top.", "in_order": [{"state": "the surface before the step", "is": "a minimum", "lengths_Å": {"W112–F116": 1.84}, "bonded_neighbours_Å": {"W112": "O105 1.83, F116 1.84, F114 1.84, F113 1.85, F117 1.86, F115 1.87", "F116": "W112 1.84"}, "bader_charges_e": {"W112": 3.46, "F116": -0.59}, "gap_eV": {"r²SCAN+rVV10": 3.39, "HSE06-D3(BJ)": 4.57}, "band_edges_from_the_vacuum_eV": {"r²SCAN+rVV10": {"highest_filled": -8.51, "lowest_empty": -5.12}, "HSE06-D3(BJ)": {"highest_filled": -9.4, "lowest_empty": -4.84}}, "dipole_e_Å": -0.3}, {"state": "the arriving gas", "is": "a molecule of ZnC₄H₁₀", "lengths_Å": {"C120–Zn118": 1.93}, "bonded_neighbours_Å": {"Zn118": "C120 1.93, C127 1.93", "C120": "H125 1.10, H124 1.10, C119 1.53, Zn118 1.93"}, "bader_charges_e": {"Zn118": 0.78, "C120": -0.31}, "homo_lumo_gap_eV": {"r²SCAN+rVV10": 5.15, "HSE06-D3(BJ)": 5.59}}, {"state": "the adsorbed complex", "is": "a minimum off the path, the lowest that was found with the gas whole, which may lie at another site", "energy_eV": -0.75, "lengths_Å": {"C120–Zn118": 1.93, "Zn118–O100": 2.68, "C126–H103": 2.23}, "bonded_neighbours_Å": {"O100": "H104 0.97, Si76 1.63", "H103": "O99 0.96", "Zn118": "C120 1.93, C127 1.94", "C120": "H124 1.10, H125 1.10, C119 1.53, Zn118 1.93", "C126": "H128 1.09, H130 1.10, H129 1.10, C127 1.53"}, "bader_charges_e": {"O100": -1.46, "H103": 0.62, "Zn118": 0.84, "C120": -0.3, "C126": 0.03, "sum over the atoms from the gas": 0.04}, "gap_eV": {"r²SCAN+rVV10": 0.74, "HSE06-D3(BJ)": 1.52}, "dipole_e_Å": -0.22}, {"state": "the path's start", "is": "a minimum", "energy_eV": -0.27, "lengths_Å": {"W112–C120": 2.95, "Zn118–F116": 3.22, "C120–Zn118": 1.99, "W112–F116": 1.9}}, {"state": "the saddle", "is": "a saddle", "energy_eV": -0.25, "lengths_Å": {"W112–C120": 2.69, "Zn118–F116": 3.19, "C120–Zn118": 2.05, "W112–F116": 1.94}, "angles_deg": {"Zn118–C120–W112": 130, "F116–W112–C120": 65, "C120–Zn118–F116": 54, "W112–F116–Zn118": 112}, "imaginary_wavenumber_per_cm": 93, "bonded_neighbours_Å": {"W112": "O105 1.85, F113 1.85, F114 1.87, F115 1.88, F117 1.91, F116 1.94", "F116": "W112 1.94", "Zn118": "C127 1.96, C120 2.05, O107 2.27", "C120": "H124 1.09, H125 1.09, C119 1.50, Zn118 2.05"}, "bader_charges_e": {"W112": 3.3, "F116": -0.68, "Zn118": 0.95, "C120": -0.39}, "gap_eV": {"r²SCAN+rVV10": 1.63, "HSE06-D3(BJ)": 2.41}, "dipole_e_Å": -0.39, "other_bonds_since_the_reactants": "O107–Zn118 formed"}, {"state": "intermediate 1", "is": "a minimum", "energy_eV": -0.64, "lengths_Å": {"W112–C120": 2.24, "Zn118–F116": 2.92, "C120–Zn118": 2.61, "W112–F116": 2.01}, "other_bonds_since_the_reactants": "O97–Zn118 and O107–Zn118 formed"}, {"state": "the path's end", "is": "a minimum", "energy_eV": -1.29, "lengths_Å": {"W112–C120": 2.17, "Zn118–F116": 1.98, "C120–Zn118": 4.34, "W112–F116": 2.04}, "bonded_neighbours_Å": {"W112": "F113 1.86, F114 1.86, F115 1.90, F117 2.02, F116 2.04, O105 1.88, C120 2.17", "F116": "Zn118 1.98, W112 2.04", "Zn118": "C127 1.94, F116 1.98, O97 2.07, O107 2.21", "C120": "H124 1.09, H125 1.10, C119 1.52, W112 2.17"}, "bader_charges_e": {"W112": 3.17, "F116": -0.72, "Zn118": 1.12, "C120": -0.24}, "gap_eV": {"r²SCAN+rVV10": 2.49, "HSE06-D3(BJ)": 3.42}, "dipole_e_Å": -0.39, "other_bonds_since_the_reactants": "O97–Zn118 and O107–Zn118 formed"}, {"state": "the surface after the step", "is": "a minimum", "lengths_Å": {"W112–C120": 2.11}, "bonded_neighbours_Å": {"W112": "O105 1.83, F114 1.85, F113 1.87, F115 1.87, F117 1.93, C120 2.11", "C120": "H124 1.09, H125 1.09, C119 1.54, W112 2.11"}, "bader_charges_e": {"W112": 3.15, "C120": -0.31}, "gap_eV": {"r²SCAN+rVV10": 3.01, "HSE06-D3(BJ)": 4.04}, "band_edges_from_the_vacuum_eV": {"r²SCAN+rVV10": {"highest_filled": -7.73, "lowest_empty": -4.72}, "HSE06-D3(BJ)": {"highest_filled": -8.45, "lowest_empty": -4.41}}, "dipole_e_Å": -0.08}, {"state": "the leaving gas", "is": "a molecule of ZnC₂H₅F", "lengths_Å": {"Zn118–F116": 1.74}, "stiff_vibrations_per_cm": [1449, 3031, 3067], "bonded_neighbours_Å": {"F116": "Zn118 1.74", "Zn118": "F116 1.74, C127 1.90"}, "bader_charges_e": {"F116": -0.72, "Zn118": 0.99}, "homo_lumo_gap_eV": {"r²SCAN+rVV10": 6.21, "HSE06-D3(BJ)": 6.72}}]}, "structures": {"about": "Positions in Å of the reacting groups and the atoms that hold them, with the vacuum along +z. The slab is periodic in its plane, so two bonded atoms may be printed a cell apart. The minima and saddles are r²SCAN+rVV10's.", "the path's start": "O97 5.23 7.89 13.94; O105 4.77 11.67 14.22; O107 8.68 8.19 14.16; W112 4.45 11.60 16.03; F113 4.47 11.32 17.86; F114 5.93 12.69 16.35; F115 3.66 13.29 15.99; F116 4.38 9.71 15.82; F117 2.59 11.22 16.05; Zn118 7.19 8.14 15.92; C119 8.27 10.92 16.19; C120 7.00 10.11 16.05; H121 8.06 12.00 16.25; H122 8.82 10.65 17.10; H123 8.94 10.77 15.34; H124 6.49 10.30 15.11; H125 6.35 10.18 16.93; C126 6.31 5.31 15.83; C127 7.33 6.27 16.46; H128 6.50 4.26 16.10; H129 5.30 5.54 16.14; H130 6.30 5.37 14.73; H131 7.23 6.23 17.54; H132 8.36 5.95 16.25", "the saddle": "O97 5.23 7.89 13.95; O105 4.80 11.66 14.21; O107 8.62 8.20 14.15; W112 4.49 11.51 16.03; F113 4.43 11.12 17.84; F114 5.97 12.57 16.46; F115 3.78 13.25 16.04; F116 4.22 9.63 15.67; F117 2.60 11.25 16.02; Zn118 6.96 8.01 15.68; C119 8.04 10.71 16.31; C120 6.73 10.01 16.04; H121 7.90 11.75 16.61; H122 8.59 10.21 17.11; H123 8.68 10.71 15.43; H124 6.30 10.12 15.04; H125 6.09 9.79 16.89; C126 6.21 5.14 15.78; C127 7.16 6.19 16.37; H128 6.42 4.13 16.16; H129 5.17 5.37 16.03; H130 6.25 5.11 14.69; H131 7.02 6.24 17.45; H132 8.21 5.90 16.24", "the path's end": "O97 5.16 7.85 13.88; O105 4.87 11.81 14.32; O107 8.54 8.34 14.19; W112 4.83 11.04 16.04; F113 4.89 9.68 17.30; F114 4.70 12.10 17.56; F115 3.04 11.69 15.98; F116 6.29 9.80 15.33; F117 3.86 9.59 15.02; Zn118 6.68 7.87 15.29; C119 6.59 13.63 16.24; C120 6.71 12.12 16.14; H121 6.12 13.94 17.17; H122 7.59 14.07 16.20; H123 6.02 14.04 15.40; H124 7.29 11.82 15.27; H125 7.17 11.69 17.03; C126 6.21 5.10 16.03; C127 7.05 6.32 16.41; H128 6.48 4.21 16.62; H129 5.14 5.27 16.19; H130 6.30 4.83 14.97; H131 6.86 6.59 17.46; H132 8.12 6.10 16.36"}, "notes_on_the_results": {"doubts": ["The path's start lies 0.48 eV above the adsorbed complex. No path up to it was converged, so a higher saddle may lie there. Or a much easier way may start from that complex."]}, "run_times": ["search for the lowest product with the learned potential PET-MAD and D3(BJ), 2 runs (119 to 132 atoms): 381 to 563 s each on 16 vCPUs (AMD EPYC, Intel Xeon).", "first guesses at the step's saddles with the learned potential PET-MAD and D3(BJ), 2 runs (119 to 132 atoms): 265 to 547 s each on 16 vCPUs (AMD EPYC, Intel Xeon).", "relaxations with a learned potential, and not DFT, 3 runs (117 to 132 atoms): 33 to 66 s each on one shared H100.", "checks of the proposed structures with the learned potential PET-MAD and D3(BJ), 3 runs (119 to 132 atoms): 38 to 497 s each on 8 vCPUs (AMD EPYC).", "r²SCAN+rVV10 relaxation in our DFT code, with the learned potential PET-MAD choosing the steps, 15 runs (112 to 132 atoms): 35 to 312 s each on 16 vCPUs (AMD EPYC, Intel Xeon).", "r²SCAN+rVV10 single point in our DFT code, with a search for lower electronic states, 19 runs (112 to 132 atoms): 46 to 235 s each on 16 vCPUs (AMD EPYC, AMD EPYC 9755, Intel Xeon, Intel Xeon 6975P-C).", "r²SCAN+rVV10 relaxation of a molecule in our DFT code, with the learned potential PET-MAD choosing the steps, 3 runs (7 to 15 atoms): 19 to 41 s each on 8 vCPUs (AMD EPYC, Intel Xeon).", "r²SCAN+rVV10 single point of a molecule in our DFT code, with a search for lower electronic states, 3 runs (7 to 15 atoms): 31 to 49 s each on 8 vCPUs (AMD EPYC, Intel Xeon).", "search for the step's paths with the learned potential PET-MAD and D3(BJ) (132 atoms): 6,506 s on 16 vCPUs (AMD EPYC).", "searches for saddles and their ends with a learned potential, and not DFT, 3 runs (132 atoms): 44 to 303 s each on one shared H100.", "turning groups about their bonds, with no energies: 4 s on 4 vCPUs (AMD EPYC).", "r²SCAN+rVV10 search for saddles and their ends in our DFT code, with the learned potential PET-MAD choosing the steps (132 atoms): 1,844 s on 16 vCPUs (AMD EPYC).", "rev-vdW-DF2 single point in our DFT code, with a search for lower electronic states, 2 runs (117 to 123 atoms): 54 to 74 s each on 16 vCPUs (AMD EPYC, Intel Xeon 6975P-C).", "RPBE single point in our DFT code, with a search for lower electronic states, 2 runs (117 to 123 atoms): 41 to 64 s each on 16 vCPUs (AMD EPYC, Intel Xeon).", "HSE06-D3(BJ) single point in our DFT code, with a search for lower electronic states (123 atoms): 16 s on one H100.", "ωB97M-V single point in our DFT code, with a search for lower electronic states (123 atoms): 33 s on one H100.", "rev-vdW-DF2 single point of a molecule in our DFT code, with a search for lower electronic states, 2 runs (9 to 15 atoms): 47 to 53 s each on 8 vCPUs (AMD EPYC, Intel Xeon).", "RPBE single point of a molecule in our DFT code, with a search for lower electronic states, 2 runs (9 to 15 atoms): 27 to 32 s each on 8 vCPUs (AMD EPYC, Intel Xeon).", "HSE06-D3(BJ) single point of a molecule in our DFT code, with a search for lower electronic states, 2 runs (9 to 15 atoms): 60 to 84 s each on 8 vCPUs (AMD EPYC, Intel Xeon).", "HSE06-D3(BJ) single point in our DFT code, with a search for lower electronic states (117 atoms): 12 s on one H200.", "rev-vdW-DF2 single points on 4 structures in our DFT code, with a search for lower electronic states (132 atoms): 611 s on 16 vCPUs (Intel Xeon).", "RPBE single points on 4 structures in our DFT code, with a search for lower electronic states (132 atoms): 253 s on 16 vCPUs (Intel Xeon Platinum 8488C).", "HSE06-D3(BJ) single points on 4 structures in our DFT code, with a search for lower electronic states (132 atoms): 105 s on one H100.", "r²SCAN+rVV10 force constants by finite differences in our DFT code, 5 runs (117 to 132 atoms): 445 to 1,951 s each on 16 vCPUs (AMD EPYC, Intel Xeon, Intel Xeon 6975P-C).", "r²SCAN+rVV10 force constants by finite differences in our DFT code, 2 runs (9 to 15 atoms): 384 to 511 s each on 8 vCPUs (AMD EPYC, Intel Xeon).", "single points of a molecule or a capped cluster in HSE06-D3(BJ), ωB97M-V, r²SCAN+rVV10, in a triple-zeta basis, in our DFT code, 4 runs (9 to 26 atoms): 9 to 62 s each on 8 vCPUs (Intel Xeon).", "single points of a molecule or a capped cluster in HSE06-D3(BJ), ωB97M-V, r²SCAN+rVV10, in a triple-zeta basis, in our DFT code, 3 runs (35 atoms): 58 to 129 s each on 16 vCPUs (AMD EPYC 9755, Intel Xeon, Intel Xeon 6975P-C)."]}